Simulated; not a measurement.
{"formula": "Y4RuSn", "space_group": "C2/c", "property": "relaxed structure and formation energy", "method": {"name": "r²SCAN", "program": "dft", "known_error": "On alloys and other crystals with few anions or none in our tests, it missed measured formation enthalpies by 0.05 eV per atom and volumes by 1.5% on average. Its competing phases and elements may have used any of our builds. Put on one zero, their energies agreed within 0.13 meV per atom in nine of ten, but about one magnetic run in fifty ended in another state."}, "notes": ["A learned potential took the relaxation's first steps, and DFT finished it. No distortion of lower symmetry was looked for, except any that an order of spins or orbitals brings, so the crystal may be unstable against one.", "The values with spin–orbit coupling rest on a further run, with no atom moved and the spins started along c. All the others leave it out.", "The hull is built from a list of measured and predicted phases of these elements, in the same method. Most of those were relaxed by a learned potential and then loosely by DFT, which in a few left the potential's cell as it was.", "In our tests the cohesive energies of 22 transition metals missed by 0.4 eV per atom on average, and a compound carries its elements' errors in proportion.", "The states at the Fermi level are averaged over about 0.1 eV.", "A label such as Y1 counts that element's sites, in the structure's order.", "The formation energy is relative to hcp Y (ferromagnetic in r²SCAN, unlike the real metal; the moments lower that metal by about 40 meV per Y atom), hcp Ru and grey Sn.", "Our list of phases has no other structure of this formula, so none was compared.", "r²SCAN puts grey tin, the reference for Sn, about 0.1 eV per atom too far below white tin, the metal (against the real difference in Mehl et al., arXiv:2010.07168). So a metal's formation energy can be about 0.1 eV too high for each Sn atom, as our fit to measured intermetallics also finds, with a wide scatter. That changes its energy above the hull only where elemental Sn is a competing phase."], "caution": "Some of these results are doubtful; see the notes after them.", "values": {"formation_energy_eV_per_atom": -0.509, "energy_above_hull_meV_per_atom": 58, "cohesive_energy_eV_per_atom": 4.85, "band_gap_eV": 0.0, "states_at_fermi_level_per_eV_per_atom": 0.76, "unenhanced_sommerfeld_coefficient_mJ_per_K2_per_mol_of_atoms": 1.79, "density_g_per_cm3": 5.69, "volume_Å3_per_atom": 28.01, "magnetic_order": "ferromagnetic", "kind_of_order_is_decided_in_this_method": false, "net_moment_μB_per_formula_unit": 0.59, "formation_energy_with_spin_orbit_eV_per_atom": -0.509, "band_gap_with_spin_orbit_eV": 0.0, "states_at_fermi_level_with_spin_orbit_per_eV_per_atom": 0.76, "dimensions_of_bonding": 3, "is_polar": false, "nearest_neighbours_Å": {"Y–Ru": 2.84, "Y–Sn": 3.2}, "neighbours": {"Y1": "2 Ru at 2.91 and 2.92 Å, 2 Sn at 3.20 and 3.23 Å and 8 Y at 3.44 to 3.81 Å", "Y2": "2 Ru at 2.84 and 2.93 Å, 3 Sn (1 at 3.22, 1 at 3.33 and 1 at 4.02 Å) and 8 Y at 3.44 to 3.81 Å", "Ru": "8 Y at 2.84 to 2.93 Å and 2 Ru at 3.11 Å", "Sn": "10 Y (8 at 3.20 to 3.33 and 2 at 4.02 Å)"}, "lowest_mixture_of_other_formulas": [{"formula": "Y5Ru2", "space_group": "C2/c", "share_of_atoms": 0.467, "formation_energy_eV_per_atom": -0.323, "structure_is_from": "the Materials Project"}, {"formula": "Y5Sn3", "space_group": "P6_3/mcm", "share_of_atoms": 0.267, "formation_energy_eV_per_atom": -0.866, "structure_is_from": "the Materials Project"}, {"formula": "Y5RuSn2", "space_group": "Pnma", "share_of_atoms": 0.267, "formation_energy_eV_per_atom": -0.692, "structure_is_by_analogy": true}], "energy_above_that_mixture_meV_per_atom": 58}, "structure": {"cell": {"a": 9.002, "b": 13.468, "c": 6.214, "beta": 116.83}, "sites": [["Y", "8f", 0.112, 0.1705, 0.0724], ["Y", "8f", 0.2196, 0.4323, 0.3285], ["Ru", "4e", 0, 1.0001, 0.25], ["Sn", "4e", 0, 0.6296, 0.25]], "relaxed_in": "r²SCAN", "before_relaxation": {"source": "a calculated one from the Alexandria database", "space_group": "C2/c", "cell": {"a": 8.974, "b": 13.461, "c": 6.165, "beta": 115.53}, "sites": [["Y", "8f", 0.1122, 0.1702, 0.0707], ["Y", "8f", 0.2182, 0.4305, 0.3317], ["Ru", "4e", 0, 0.9999, 0.25], ["Sn", "4e", 0, 0.6294, 0.25]]}}, "notes_on_the_results": {"notes": ["Its moments are too faint for the states to be ranked, so the kind of order isn't decided.", "DFT often gives a metal weak moments that the real one lacks, so this one's may not be real."]}, "run_times": {"relaxation_and_ground_state": ["The learned potential PET-MAD, first guess at the structure, which DFT may not use (12 atoms): 15 s on 4 vCPUs (Intel Xeon).", "r²SCAN single point, 2 runs (12 atoms): 16 s (96 k-points, light settings) and 46 s (36 k-points, spin-polarised) on 4 vCPUs (AMD EPYC).", "r²SCAN single point, 8 runs (12 atoms, spin-polarised): from 14 s to 85 s (both of those: 96 k-points, light settings) on 16 vCPUs, summing to 5.8 min.", "r²SCAN relaxation (12 atoms, 128 k-points, spin-polarised, 5 steps): 88 s on 16 vCPUs (AMD EPYC).", "r²SCAN single point with band energies (12 atoms, 288 k-points, bands at 219 k-points, spin-polarised): 71 s on 16 vCPUs (AMD EPYC).", "r²SCAN single point with density of states (12 atoms, 75 k-points, 600-point k-mesh for the density of states, spin-polarised): 35 s on 16 vCPUs (AMD EPYC).", "r²SCAN+SOC single point with density of states (12 atoms, 75 k-points, 600-point k-mesh for the density of states): 2.5 min on 16 vCPUs (AMD EPYC).", "Together these used 3.1 vCPU-hours."]}}